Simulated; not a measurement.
{"formula": "MgTe", "space_group": "P6_3/m", "property": "orbital make-up of the electronic states", "method": {"name": "r²SCAN+rVV10, with Löwdin's projections of the states", "program": "our DFT code", "known_error": "In our tests on 61 crystals, our DFT code and VASP agreed within 0.05 eV on a centre and 1 point on a share nine times in ten, but another choice of orbitals often changes a share by 10 to 60% of itself, and typically moves a centre by 0.1 eV, or by 0.3 for an early metal's d and 0.7 for a metal's p."}, "notes": ["Our DFT code projects the states on free atoms' orbitals, made orthogonal by Löwdin's method, and our own script averages over energy, so counts and shares are approximate.", "A shell's centre is the mean energy of the middle 80% of its filled states, over all its element's atoms, and its marks are the means around their 10% and 90% points. Its count includes its share of the bonds, so a formally empty shell has one too.", "Energies are from the valence-band top, and states are counted down to −17 eV. A shell may have gaps between its marks, so its centre is a mean and needn't be a level. Weight in a distant band can pull a mark far out, and the centre too.", "The shares of the highest filled and the lowest empty state are means over any states that are degenerate with them. Those within 0.3 eV can differ, since a flatter band nearby can outweigh that state.", "These states are calculated without spin–orbit coupling, which would split Te 5p.", "The remaining notes are on the crystal's structure and ground state.", "The gap in r²SCAN+rVV10 is typically 20 to 30% too narrow, by our tests.", "With spin–orbit coupling a gap in r²SCAN+rVV10 is usually too narrow, so it needn't be nearer the real one than the gap without."], "caution": "Some of these results are doubtful; see the notes after them.", "values": {"filled_shells": {"Te 5s": {"electrons_per_atom": 1.9, "centre_eV": -9.81, "lower_mark_eV": -10.2, "upper_mark_eV": -9.2}, "Te 5p": {"electrons_per_atom": 5.3, "centre_eV": -1.28, "lower_mark_eV": -2.9, "upper_mark_eV": -0.3}}, "shares_within_0.3_eV_of_the_valence_band_top_percent": {"Te 5p": 97, "the rest": 3}, "shares_within_0.3_eV_of_the_conduction_band_bottom_percent": {"Te 5s": 11, "Te 5p": 7, "the rest": 82}, "shares_of_the_highest_filled_state_percent": {"Te 5p": 99, "the rest": 1}, "shares_of_the_lowest_empty_state_percent": {"Te 5s": 26, "Te 5p": 3, "the rest": 71}}, "structure": {"cell": {"a": 10.948, "c": 4.629}, "sites": [["Mg", "6h", 0.0685, 0.4217, 0.25], ["Te", "6h", 0.0918, 0.6903, 0.25]], "relaxed_in": "r²SCAN+rVV10", "starting_structure": "a calculated one from the Alexandria database"}, "ground_state": {"method": "r²SCAN+rVV10", "program": "our DFT code", "energy_above_hull_meV_per_atom": 101, "magnetic_order": "none"}, "notes_on_the_results": {"notes": ["The rest of the states lies in shells that aren't named, such as most elements' outer s, or in no orbital, as between the atoms. At the conduction-band bottom it is so large that the named shells are a poor description. Most metals' empty p shells aren't projected on, so their neighbours' counts and shares take in part of that weight.", "The remaining notes are on the crystal's structure and ground state.", "The crystal lies 101 meV per atom above another structure of this formula, a measured one (COD 1538744) in space group P6_3mc."]}, "run_times": {"this_property": ["Our DFT code, r²SCAN+rVV10 single point with density of states (12 atoms, 54 k-points, 432-point k-mesh for the density of states): 20 s on 16 vCPUs (AMD EPYC)."]}}